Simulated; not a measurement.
{"formula": "C14H28CoN2O12", "space_group": "P-1", "property": "refractive index and optical absorption", "method": {"name": "r²SCAN+U+rVV10 by independent particles, moved to HSE06's gap, without excitons, local fields, phonons or spin–orbit coupling", "program": "dft", "known_error": "We have no test on magnets, and in our tests on 54 other crystals with direct gaps over 1.2 eV, it missed the refractive index measured below the gap by 3% on average."}, "notes": ["In a magnet one shift for all transitions is crude, and those within an ion's own shell, which colour many such crystals, are missing.", "The onsets share the error of HSE06's gap. In our tests on 44 magnetic insulators of 3d metals, HSE06 missed the measured gap, mostly an edge of absorption, by 0.7 eV on average, and was usually too wide.", "Coordinates of k are in the reciprocal axes of the conventional cell.", "The remaining notes are on the crystal's structure and ground state.", "In our tests on oxides, the gap in r²SCAN with a U missed measured ones by 0.5 eV on average, and was about as often too wide as too narrow.", "r²SCAN+U+rVV10 can choose the wrong magnetic order, or give one to a crystal that really has none."], "caution": "The crystal's structure or ground state is in some doubt; see the notes after the results.", "structure": {"cell": {"a": 6.895, "b": 7.242, "c": 11.444, "alpha": 82.96, "beta": 79.89, "gamma": 60.25}, "sites": [["N", "2i", 0.2194, 0.7259, 0.5656], ["H", "2i", 0.0232, 0.2743, 0.5167], ["H", "2i", 0.0577, 0.4643, 0.7467], ["H", "2i", 0.1011, 0.6546, 0.6915], ["H", "2i", 0.1414, 0.6513, 0.878], ["H", "2i", 0.2465, 0.5591, 0.9957], ["H", "2i", 0.2059, 0.133, 0.8475], ["H", "2i", 0.2139, 0.3059, 0.1354], ["H", "2i", 0.2776, 0.1591, 0.9697], ["H", "2i", 0.3216, 0.315, 0.3536], ["H", "2i", 0.4099, 0.877, 0.7103], ["H", "2i", 0.4499, 0.8736, 0.2583], ["H", "2i", 0.3584, 0.1834, 0.5648], ["H", "2i", 0.4699, 0.1946, 0.0781], ["H", "2i", 0.4832, 0.607, 0.727], ["Co", "1a", 0, 0, 0], ["C", "2i", 0.0771, 0.8368, 0.254], ["C", "2i", 0.123, 0.7494, 0.4697], ["C", "2i", 0.1978, 0.8045, 0.3573], ["C", "2i", 0.3869, 0.8314, 0.3451], ["C", "2i", 0.4024, 0.7505, 0.5545], ["C", "2i", 0.4912, 0.8014, 0.4439], ["C", "2i", 0.5012, 0.7263, 0.6652], ["O", "2i", 0.034, 0.6031, 0.7645], ["O", "2i", 0.1326, 0.9183, 0.1598], ["O", "2i", 0.0757, 0.2165, 0.7309], ["O", "2i", 0.1941, 0.6861, 0.9423], ["O", "2i", 0.2664, 0.059, 0.9228], ["O", "2i", 0.317, 0.3, 0.0629]], "relaxed_in": "r²SCAN+U+rVV10 (U = 2.3 eV on Co)", "starting_structure": "a measured one from the Crystallography Open Database"}, "values": {"refractive_index_at_long_wavelengths": 1.66, "electronic_permittivity": 2.75, "refractive_index_at_589_nm": 1.69, "refractive_index_at_589_nm_by_polarisation": {"at 41° from b": 1.5, "at 30° from a": 1.75, "at 21° from c": 1.81}, "birefringence_at_long_wavelengths": 0.279, "birefringence_at_589_nm": 0.317, "abbe_number": 28, "onset_of_direct_absorption_at_1_per_μm_eV": 4.15, "onset_above_band_gap_eV": 0.01, "onset_of_direct_absorption_at_10_per_μm_eV": 5.01, "direct_absorption_at_589_nm_per_μm": 0, "efficiency_of_an_ideal_solar_cell_0.5_μm_thick_by_direct_absorption_percent": 0.0}, "ground_state": {"method": "r²SCAN+U+rVV10", "program": "dft", "energy_above_hull_meV_per_atom": 95, "magnetic_order": "ferromagnetic", "kind_of_order_is_decided_in_this_method": false}, "notes_on_the_results": {"notes": ["Every transition is moved up by 0.86 eV, which makes the least direct gap 4.15 eV, as in HSE06. That is also its band gap, to within 0.02 eV.", "The transition across r²SCAN+U+rVV10's least direct gap, at a point near k = (0.06, 0.42, −0.42), is weak: its Kane energy 2|p|²/m is 0.13 eV, as a mean over polarisations. The first transition at that point whose mean Kane energy is 1 eV or more lies 1.05 eV higher.", "Some polarisation reaches 1 per μm at 4.15 eV, and at 5.12 eV all of them do, a spread of 0.97 eV. The first polarisation lies at 21° from c and the last at 37° from b, 82° apart. In between, the strongest absorption falls back to 0.73 per μm, at 4.95 eV.", "Up to 11 eV, the mean ε₂, smoothed by 0.1 eV, has peaks of 3.4 at 5.3 eV, 2.0 at 6.2 eV, 2.0 at 6.6 eV and 1.2 at 8.4 eV.", "The remaining notes are on the crystal's structure and ground state.", "Its volume ends 8% smaller than in the measured structure from which it began. The calculation leaves out thermal and zero-point expansion.", "The lowest calculated mixture of competing phases rests on the fitted energy of Co, with which that metal's compounds are usually off by 0.1 eV for each of its atoms, and seldom by over 0.3. Alloys and other metal-rich compounds of Co are left out in r²SCAN+U+rVV10, and one of them might lower the mixture.", "The magnetic order is undecided, since the lowest states are too close to rank with confidence."]}, "run_times": {"this_property": ["HSE06 single point with band energies (57 atoms, 18 k-points, bands at 9 k-points, spin-polarised): 98 s on 16 vCPUs (Intel Xeon).", "r²SCAN+U+rVV10 single point with independent-particle optics (57 atoms, 90 k-points, 225 bands, k·p interpolation between the k-points, spin-polarised): 3.0 min on 16 vCPUs (Intel Xeon).", "r²SCAN+U+rVV10 single point with independent-particle optics (57 atoms, 90 k-points, 1 k-point for the optics, 82 empty bands, spin-polarised): 2.7 min on 16 vCPUs (AMD EPYC).", "Together these used 2.0 vCPU-hours."]}}